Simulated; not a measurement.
{"reaction": "Sc(NMe2)3 + NH3 → Sc(NH2)(NMe2)2 + HNMe2", "what": "Exchange of NMe2 in tris(dimethylamido)scandium with NH3, in the gas", "ligands": {"NMe2": "dimethylamido", "NH2": "amido"}, "about": "Each species is calculated as one uncharged molecule in vacuum, in its lowest form found, whatever its form in a real solid, liquid or vapour. Molecules are chosen to fill series, and some have never been made.", "series": ["Exchange of NMe2 in M(NMe2)3 with NH3, in the gas", "Exchange of X in ScX3 with NH3, in the gas"], "method": {"program": "The DFT code, in Gaussian basis sets, with all electrons and scalar relativity (X2C).", "structures": "Shapes, conformers and spins were searched with the learned potential OrbMol-v2. The lowest few of each spin were then relaxed in PBE0-D3(BJ), which also gave the harmonic vibrations. That used x2c-TZVPPall on C and H, and the energies' basis on other atoms.", "energies": "Single points on those structures, each with a search for lower electronic states, in x2c-TZVPPall (quadruple zeta from K on) with added diffuse functions, and with no counterpoise correction. Open shells are unrestricted, and so is a singlet where that lowers it. Each species has the spin that is lowest in ωB97M-V, which is the main method. ωB97M(2) is a double hybrid.", "CCSD(T)": "On restricted Hartree–Fock orbitals, in x2c-TZVPPall, plus MP2's change on going to x2c-QZVPPall with added diffuse functions. Hf to Hg instead have cc-pwCVTZ-PP and cc-pwCVQZ-PP, with core potentials. The valence is correlated, with any shells just under it, and the rest is frozen. It isn't extrapolated to a complete basis.", "thermal_terms": "An ideal gas at 1 bar, of rigid rotors with PBE0-D3(BJ)'s unscaled harmonic vibrations. The entropy of modes under about 100 cm⁻¹ is damped by Grimme's formula. Only one conformer counts, so entropies and free energies of floppy molecules are rough. All the methods share these terms, and the spin–orbit shift.", "charges_and_bond_orders": "Intrinsic charges and spin populations come from the DFT code's own form of intrinsic atomic orbitals, and bond orders are Wiberg–Mayer indices in similar orbitals.", "spin_orbit_coupling": "Only degenerate radicals' first-order lowering is counted, from their PBE0 orbitals, or for a free atom from the DFT code's built-in PBE atom."}, "check_against_measurements": "This reaction counts as unchecked, as the check had too few cases like it. On 30 measured exchange enthalpies (nearly all the mean, per ligand, of replacing all of a centre's halides, methyls or hydrides with HF or water), ωB97M-V is off by a mean of 5 kJ/mol (11%), and passes the marks that were set beforehand.", "check_of_the_search": "Of 139 random reactions that were searched again, with 2.5 times the effort and other random starts, 0 of 263 species and 2 of 32 saddles came out over 4 kJ/mol lower. The largest fall in a barrier was 41 kJ/mol (13%). The reaction enthalpies moved by a mean of 0.1 kJ/mol (0.04%). That leaves out 1 whose repeat hadn't ended.", "products_less_reactants": {"enthalpy_at_298_K_kJ_per_mol": {"ωB97M-V": -4.1, "PBE0-D3(BJ)": -0.6, "r²SCAN-D4": -0.6, "ωB97M(2)": -1.8, "CCSD(T)": 1.4}, "agreement": "The 5 values leave its sign open, as at least one is within 4 kJ/mol of zero. They span 6 kJ/mol, or 135% of ωB97M-V's.", "its_parts_kJ_per_mol": {"ωB97M-V electronic energy": -4.5, "spin–orbit shift": 0.0, "PBE0-D3(BJ) zero-point energy": 3.4, "heating to 298 K": -3.0}, "PBE0-D3(BJ)_entropy_at_298_K_J_per_mol_K": 30, "ωB97M-V_Gibbs_energy_at_1_bar_kJ_per_mol": {"298 K": -13, "500 K": -21, "700 K": -29}, "D3(BJ)_dispersion's_part_of_PBE0's_value_kJ_per_mol": 7.6}, "barrier": {"path": "One step, in the reactant's spin, in which one molecule of the co-reactant binds to the centre, and passes a hydrogen to the leaving ligand's donor atom. No other mechanism was searched, and one may be faster. Any complex of the two reactants isn't calculated here. Where a Lewis acid meets a base such as NH3 or H2O, the barrier from their complex can be higher by 100 kJ/mol or more.", "search": "It's the lowest found in 32 tries with the learned potential OrbMol-v2, refined in PBE0-D3(BJ). Only the potential's own saddle, which lies close by, was followed downhill to both sides.", "check_against_measurements": "This kind of step is unchecked, as the check had no such case. A check on 9 measured activation energies (of β-hydride elimination from alkyls of B, Al and Ga, and of the decay of SiH4, Si2H6 and GeH4) missed its marks, as only 5 gave a saddle in PBE0. With ωB97M-V added for such saddles, 9 of the same cases give one, and ωB97M-V is off by a mean of 10 kJ/mol (6.3%), and most on Si2H6, whose saddle lies under its products. Its changes between like molecules are 83% off, and too few are clear for a verdict.", "notes": ["The saddle lies below the separate reactants, which first bind to each other.", "In enthalpy the saddle lies below the separate products, so parting those takes more than this barrier."], "from_the_separate_reactants_to_the_saddle_without_tunnelling": {"enthalpy_at_298_K_kJ_per_mol": {"ωB97M-V": -50.5, "PBE0-D3(BJ)": -59.0, "r²SCAN-D4": -58.4, "ωB97M(2)": -52.9, "CCSD(T)": -58.2}, "agreement": "The 5 values agree on its sign. They span 9 kJ/mol, or 17% of ωB97M-V's.", "its_parts_kJ_per_mol": {"ωB97M-V electronic energy": -42.5, "spin–orbit shift": 0.0, "PBE0-D3(BJ) zero-point energy": -3.9, "heating to 298 K": -4.1}, "PBE0-D3(BJ)_entropy_at_298_K_J_per_mol_K": -140, "ωB97M-V_Gibbs_energy_at_1_bar_kJ_per_mol": {"298 K": -9, "500 K": 20, "700 K": 48}, "D3(BJ)_dispersion's_part_of_PBE0's_value_kJ_per_mol": -12.9}, "saddle_in_PBE0-D3(BJ)": {"imaginary_wavenumber_cm⁻¹": 1306, "breaking": [{"bond": "N–H", "length_Å": 1.297, "order": 0.46}, {"bond": "Sc–N", "length_Å": 2.181, "order": 0.46}], "forming": [{"bond": "N–H", "length_Å": 1.337, "order": 0.39}, {"bond": "Sc–N", "length_Å": 2.202, "order": 0.44}], "moving_hydrogen's_intrinsic_charge_e": 0.28, "centre's_intrinsic_charge_e": 1.33, "atoms_Å": "Sc 0.000 0.000 0.000; C 3.136 0.234 -0.188; N 1.934 -0.438 0.215; C 2.211 -1.652 0.938; H 3.772 0.499 0.671; H 2.906 1.163 -0.718; H 3.755 -0.382 -0.860; H 1.282 -2.151 1.241; H 2.782 -2.377 0.337; H 2.789 -1.472 1.859; C -1.529 2.643 -1.024; N -0.513 1.660 -1.319; C 0.493 2.176 -2.219; H -2.300 2.219 -0.375; H -2.024 3.009 -1.936; H -1.115 3.518 -0.506; H 1.070 2.997 -1.773; H 0.053 2.558 -3.152; H 1.202 1.389 -2.493; C -0.656 -0.380 3.015; N -1.092 -0.150 1.665; C -2.523 -0.053 1.578; H -0.960 0.434 3.692; H -1.072 -1.311 3.434; H 0.433 -0.454 3.064; H -2.850 0.099 0.542; H -3.028 -0.964 1.937; H -2.926 0.788 2.166; N -1.029 -0.792 -1.778; H -0.961 0.503 -1.817; H -0.549 -1.249 -2.541; H -1.973 -1.154 -1.756"}}, "rates": {"method": "Transition-state theory for this one path, with no tunnelling or recrossing, for a free precursor molecule in 100 Pa of the co-reactant. It's capped where the step or its reverse would outrun the collisions of hard spheres 5 Å across. Where the two bind by over about 90 kJ/mol, most of the precursor can be held as their complex, and reacts more slowly than this. It's the forward rate alone, in the high-pressure limit, so a small molecule at a reactor's pressure can be far slower, and a surface far faster. The rates aren't checked against measurements, and an error of 10 kJ/mol changes one 8-fold at 300 °C. The methods share their entropies, whose error can be tenfold too, and isn't in the spread.", "200 °C": "In every method it's at the cap that the reactants' meeting sets, 10^7.0 per s, so the energies don't limit it.", "300 °C": "In every method it's at the cap that the reactants' meeting sets, 10^6.9 per s, so the energies don't limit it.", "400 °C": {"log10_of_the_rate_per_s": {"ωB97M-V": 6.7, "PBE0-D3(BJ)": 6.9, "r²SCAN-D4": 6.9, "ωB97M(2)": 6.9, "CCSD(T)": 6.9}, "spread_across_methods_in_powers_of_ten": 0.2, "at the cap that the reactants' meeting sets": ["PBE0-D3(BJ)", "r²SCAN-D4", "CCSD(T)"], "in_ωB97M-V": {"set_by": "the saddle", "ΔH_kJ_per_mol": -48, "log10_of_the_prefactor_of_exp(−ΔH/RT)_per_s": 3.0}}}, "species": [{"species": "Sc(NMe2)3", "name": "tris(dimethylamido)scandium", "formula": "C6H18N3Sc", "spin": "singlet", "starts_relaxed": {"by the learned potential": 32, "by DFT, until clearly higher": 1}, "in_PBE0-D3(BJ)": {"bonds_to_the_centre": [{"ligand": "NMe2", "count": 3, "distances_Å": {"Sc–N": 2.002}, "bond_order": 0.87, "relaxed_force_constant_N_per_m": 249, "ligand's_intrinsic_charge_e": -0.44}], "angles_degrees": {"N–Sc–N": [120]}, "centre's_charge_e": {"intrinsic": 1.33, "Bader": 1.96}, "dipole_moment_D": 0.0, "highest_filled_level_eV": -5.62, "orbital_gap_eV": 4.54, "zero_point_energy_kJ_per_mol": 638.2, "entropy_at_298_K_J_per_mol_K": 514, "strongest_harmonic_infrared_bands_[cm⁻¹,km/mol]": [[572, 254], [985, 449], [2952, 849], [2979, 336], [3073, 206]], "atoms_Å": "Sc 0.000 0.000 0.000; C 2.988 -0.201 -0.619; N 1.843 -0.782 0.034; C 2.196 -2.002 0.711; H 3.797 0.023 0.093; H 2.726 0.741 -1.112; H 3.414 -0.866 -1.386; H 1.322 -2.458 1.185; H 2.615 -2.750 0.020; H 2.950 -1.840 1.498; C -1.607 2.252 -1.295; N -0.480 1.360 -1.390; C 0.252 1.579 -2.611; H -2.148 2.105 -0.355; H -2.327 2.105 -2.116; H -1.299 3.308 -1.327; H 0.661 2.600 -2.676; H -0.379 1.433 -3.501; H 1.093 0.884 -2.698; C -1.049 -1.242 2.592; N -1.360 -0.580 1.352; C -2.781 -0.390 1.209; H -1.410 -0.674 3.464; H -1.502 -2.244 2.657; H 0.032 -1.364 2.716; H -3.023 0.088 0.255; H -3.328 -1.345 1.237; H -3.201 0.240 2.009"}}, {"species": "NH3", "name": "ammonia", "formula": "H3N", "smiles": "N", "spin": "singlet"}, {"species": "Sc(NH2)(NMe2)2", "name": "amidobis(dimethylamido)scandium", "formula": "C4H14N3Sc", "spin": "singlet", "starts_relaxed": {"by the learned potential": 32, "by DFT, until clearly higher": 1}, "in_PBE0-D3(BJ)": {"bonds_to_the_centre": [{"ligand": "NH2", "count": 1, "distances_Å": {"Sc–N": 2.006}, "bond_order": 0.93, "relaxed_force_constant_N_per_m": 253, "ligand's_intrinsic_charge_e": -0.48}, {"ligand": "NMe2", "count": 2, "distances_Å": {"Sc–N": 1.995}, "bond_order": 0.89, "relaxed_force_constant_N_per_m": 259, "ligand's_intrinsic_charge_e": -0.43}], "angles_degrees": {"N–Sc–N": [119, 123]}, "centre's_charge_e": {"intrinsic": 1.34, "Bader": 1.98}, "dipole_moment_D": 0.02, "highest_filled_level_eV": -5.77, "orbital_gap_eV": 4.72, "zero_point_energy_kJ_per_mol": 489.2, "entropy_at_298_K_J_per_mol_K": 465, "strongest_harmonic_infrared_bands_[cm⁻¹,km/mol]": [[585, 177], [631, 185], [984, 262], [2956, 540], [2984, 220]], "atoms_Å": "Sc 0.000 0.000 0.000; N -0.523 0.541 -1.859; H 0.098 0.832 -2.603; H -1.460 0.576 -2.241; C -1.334 -0.938 2.659; N -1.431 -0.543 1.280; C -2.798 -0.566 0.822; H -0.296 -0.913 3.004; H -1.914 -0.277 3.321; H -1.708 -1.960 2.824; H -3.441 0.117 1.398; H -3.245 -1.569 0.900; H -2.867 -0.265 -0.229; C 2.896 0.459 -0.481; N 1.932 0.020 0.497; C 2.571 -0.355 1.729; H 2.405 0.743 -1.419; H 3.466 1.336 -0.138; H 3.629 -0.325 -0.724; H 1.837 -0.693 2.466; H 3.293 -1.174 1.589; H 3.124 0.483 2.181"}}, {"species": "HNMe2", "name": "dimethylamine", "formula": "C2H7N", "smiles": "CNC", "spin": "singlet"}], "run_times": ["search over shapes, conformers and spins, with the learned potential OrbMol-v2, 4 runs (4 to 28 atoms): 11 to 328 s each on 4 vCPUs (AMD EPYC).", "PBE0-D3(BJ) relaxations and vibrations, in the DFT code (28 atoms): 243 s on 16 vCPUs (AMD EPYC).", "single points in four functionals, with PBE0's charges and bond orders, in the DFT code, 2 runs (28 to 32 atoms): 144 to 247 s each on 16 vCPUs (AMD EPYC).", "PBE0-D3(BJ) relaxations and vibrations, in the DFT code, 2 runs (4 to 10 atoms): 7 to 17 s each on 4 vCPUs (AMD EPYC).", "single points in four functionals, with PBE0's charges and bond orders, in the DFT code, 2 runs (4 to 10 atoms): 15 to 28 s each on 4 vCPUs (AMD EPYC).", "PBE0-D3(BJ) relaxations and vibrations, in the DFT code (22 atoms): 273 s on 8 vCPUs (AMD EPYC).", "single points in four functionals, with PBE0's charges and bond orders, in the DFT code (22 atoms): 161 s on 8 vCPUs (AMD EPYC).", "CCSD(T) in a triple-zeta basis, and MP2 in a quadruple-zeta one, in the DFT code, 2 runs (28 to 32 atoms): 45 to 70 s each on one H200.", "CCSD(T) in a triple-zeta basis, and MP2 in a quadruple-zeta one, in the DFT code (4 atoms): 3 s on 4 vCPUs (AMD EPYC).", "CCSD(T) in a triple-zeta basis, and MP2 in a quadruple-zeta one, in the DFT code (22 atoms): 450 s on 32 vCPUs (AMD EPYC).", "CCSD(T) in a triple-zeta basis, and MP2 in a quadruple-zeta one, in the DFT code (10 atoms): 11 s on 8 vCPUs (AMD EPYC).", "search for the saddle point, with the learned potential OrbMol-v2 (32 atoms): 1,363 s on 4 vCPUs (AMD EPYC).", "PBE0-D3(BJ) saddle search and vibrations, in the DFT code (32 atoms): 199 s on 16 vCPUs (AMD EPYC)."]}